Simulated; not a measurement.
{"formula": "C3H11IN2", "space_group": "P2_1/c", "property": "band gap", "method": {"name": "HSE06, without phonons or spin–orbit coupling, but for the values that name the coupling", "program": "dft", "known_error": "In our tests on crystals of molecules or rare-gas atoms, HSE06's gap was 2 to 4.6 eV narrower than our G₀W₀'s and 3.8 narrower than one measured band gap, though 0.3 above one edge of absorption."}, "notes": ["HSE06's band edges were sought on its k-mesh, at points where the ground state's bands lie at or near their edges, and where its own levels pointed to a narrower gap. So a place that symmetry doesn't fix is usually taken from those bands, and is only rough.", "The change that spin–orbit coupling makes to the gap is from HSE06 made self-consistent with it.", "Coordinates of k are in the reciprocal axes of the conventional cell."], "values": {"band_gap_eV": 5.65, "gap_type": "indirect, but nearly direct", "valence_top_at": "near k = (0.02, 0.06, −0.44)", "conduction_bottom_at": "zone-boundary point k = (0, 0.5, 0.5)", "least_direct_gap_eV": 5.66, "least_direct_gap_at": "zone-boundary point k = (0, 0.5, 0.5)", "band_gap_with_spin_orbit_eV": 5.41, "least_direct_gap_with_spin_orbit_eV": 5.42}, "structure": {"cell": {"a": 4.805, "b": 10.116, "c": 14.264, "beta": 104.49}, "sites": [["C", "4e", 0.0075, 0.1768, 0.1527], ["C", "4e", 0.1681, 0.2012, 0.6339], ["C", "4e", 0.1679, 0.0518, 0.1393], ["H", "4e", 0.02, 0.6796, 0.2733], ["H", "4e", 0.0268, 0.5704, 0.7861], ["H", "4e", 0.1064, -0.003, 0.6265], ["H", "4e", 0.1176, 0.6485, 0.6489], ["H", "4e", 0.1846, 0.0695, 0.8747], ["H", "4e", 0.1952, 0.5824, 0.9087], ["H", "4e", 0.1894, 0.0467, 0.0644], ["H", "4e", 0.2064, 0.6758, 0.3977], ["H", "4e", 0.2076, 0.2033, 0.5618], ["H", "4e", 0.3737, 0.1926, 0.688], ["H", "4e", 0.3853, 0.0551, 0.1871], ["N", "4e", 0, 0.5803, 0.8586], ["N", "4e", 0.0222, 0.5645, 0.6659], ["I", "4e", 0.4599, 0.6747, 0.0943]], "relaxed_in": "r²SCAN+rVV10", "starting_structure": "a measured one from the Crystallography Open Database"}, "ground_state": {"method": "r²SCAN+rVV10", "program": "dft", "energy_above_hull_meV_per_atom": 58, "band_gap_eV": 4.91, "band_gap_with_spin_orbit_eV": 4.69, "magnetic_order": "none"}, "notes_on_the_results": {"notes": ["At their nearest, the two edges' k-points lie 0.28 Å⁻¹ apart.", "The remaining notes are on the crystal's structure and ground state.", "Its volume ends 6% smaller than in the measured structure from which it began. The calculation leaves out thermal and zero-point expansion."]}, "run_times": {"this_property": ["HSE06 single point with band energies (68 atoms, 8 k-points, bands at 6 k-points): 27 s on 32 vCPUs (Intel Xeon).", "HSE06 single point with band energies (68 atoms, 6 k-points, bands at 2 k-points): 27 s on 16 vCPUs (Intel Xeon).", "HSE06+SOC single point with band energies (68 atoms, 6 k-points, bands at 2 k-points): 3.0 min on 32 vCPUs (Intel Xeon).", "Together these used 2.0 vCPU-hours."]}}